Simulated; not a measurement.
{"formula": "Tl2Te", "space_group": "C2/c", "property": "relaxed structure and formation energy", "method": {"name": "r²SCAN+rVV10", "program": "our DFT code", "known_error": "On compounds with a large volume per atom in our tests, it missed measured formation enthalpies by 0.06 eV per atom and volumes by 1.7% on average. Its competing phases and elements may have used any of our builds. Put on one zero, their energies agreed within 0.13 meV per atom in nine of ten, but about one magnetic run in fifty ended in another state."}, "notes": ["The values with spin–orbit coupling rest on a further run, with no atom moved. All the others leave it out. In our tests on six compounds, our DFT code and VASP differed by 0.01 eV per atom on average in the coupling's effect on the formation energy.", "The hull is built from a list of measured and predicted phases of these elements, in the same method. Most of those were relaxed by a learned potential and then loosely by DFT, which in a few left the potential's cell as it was.", "Without spin–orbit coupling, which lowers free atoms of Tl, Pb, Bi and Po, the cohesive energy is too high.", "A label such as Tl1 counts that element's sites, in the structure's order.", "The formation energy is relative to hcp Tl and trigonal Te.", "Without spin–orbit coupling, a narrow gap in r²SCAN+rVV10 of a compound of Sb, Te, Hg or Tl can be too wide as well as too narrow.", "With spin–orbit coupling a gap in r²SCAN+rVV10 is usually too narrow, so it needn't be nearer the real one than the gap without."], "caution": "Some of these results are doubtful; see the notes after them.", "values": {"formation_energy_eV_per_atom": -0.342, "energy_above_hull_meV_per_atom": 0, "cohesive_energy_eV_per_atom": 2.75, "band_gap_eV": 0.65, "gap_is_direct": false, "least_direct_gap_eV": 0.78, "density_g_per_cm3": 8.96, "volume_Å3_per_atom": 33.14, "magnetic_order": "none", "formation_energy_with_spin_orbit_eV_per_atom": -0.282, "band_gap_with_spin_orbit_eV": 0.45, "least_direct_gap_with_spin_orbit_eV": 0.57, "dimensions_of_bonding": 3, "is_polar": false, "nearest_neighbours_Å": {"Tl–Te": 3.14}, "neighbours": {"Tl1": "4 Te at 3.19 to 3.55 Å and 3 Tl (1 at 3.56, 1 at 3.57 and 1 at 3.59 Å) [TlTe₄, with angles of 83 to 151°; 1 more Te at 3.96 Å]", "Tl2 and Tl5": "5 Te at 3.18 to 3.73 Å and 4 Tl at 3.49 to 3.70 Å", "Tl3": "3 Te (1 at 3.16, 1 at 3.30 and 1 at 3.44 Å) and 6 Tl at 3.39 to 3.87 Å [2 more Te at 4.05 to 4.12 Å]", "Tl4": "5 Te at 3.14 to 3.86 Å and 8 Tl at 3.35 to 4.05 Å", "Tl6": "3 Te (1 at 3.16, 1 at 3.30 and 1 at 3.31 Å) and 4 Tl at 3.35 to 3.76 Å", "Tl7 and Tl10": "3 Te at 3.18 to 3.38 Å and 4 Tl at 3.38 to 3.77 Å", "Tl8": "4 Te at 3.16 to 3.64 Å and 5 Tl at 3.42 to 3.81 Å [1 more Te at 3.94 Å]", "Tl9": "6 Te at 3.35 to 3.44 Å [TlTe₆ octahedron, angles 86 to 92°]", "Tl11": "4 Te at 3.24 to 3.68 Å and 4 Tl at 3.46 to 3.80 Å", "Te1": "10 Tl at 3.36 to 3.73 Å", "Te2": "10 Tl at 3.27 to 4.05 Å", "Te3": "8 Tl at 3.14 to 3.71 Å", "Te4 and Te6": "8 Tl at 3.16 to 3.49 Å", "Te5": "8 Tl at 3.18 to 3.64 Å"}, "lowest_mixture_of_other_formulas": [{"formula": "Tl5Te3", "space_group": "I4/mcm", "share_of_atoms": 0.667, "formation_energy_eV_per_atom": -0.338, "structure_is_from": "the Materials Project"}, {"formula": "Tl3Te", "space_group": "Pm-3m", "share_of_atoms": 0.333, "formation_energy_eV_per_atom": -0.23, "structure_is_from": "Alexandria"}], "energy_above_that_mixture_meV_per_atom": -41}, "measured": ["Measured at 293 K: a = 15.662 Å, b = 8.987 Å, c = 31.196 Å and β = 100.76° (Černý et al., Acta Crystallographica C, 2002; COD 2012689). The relaxed volume is 1.4% larger. In the measured cell, the relaxed fractional coordinates put every atom within 0.11 Å of its measured place.", "Measured: cohesive energy 2.22 eV per atom (heats of formation).", "Measured: formation enthalpy -19.2 kcal/mol (298 K).", "Measured: formation enthalpy -92 kJ/mol (298 K).", "Measured: volume 32.68 Å³/atom (293 K, diffraction)."], "structure": {"cell": {"a": 15.772, "b": 9.006, "c": 31.335, "beta": 100.61}, "sites": [["Tl", "8f", 0.0074, 0.2342, 0.1447], ["Tl", "8f", 0.0407, 0.2641, 0.8083], ["Tl", "8f", 0.0853, 0.0987, 0.5867], ["Tl", "8f", 0.0845, 0.4141, 0.93], ["Tl", "8f", 0.105, 0.4374, 0.2398], ["Tl", "8f", 0.1343, 0.4725, 0.0374], ["Tl", "8f", 0.1424, 0.0768, 0.0005], ["Tl", "8f", 0.1471, 0.0488, 0.6962], ["Tl", "8f", 0.1971, 0.0941, 0.3126], ["Tl", "8f", 0.2113, 0.2357, 0.438], ["Tl", "8f", 0.2201, 0.2353, 0.1209], ["Te", "4e", 0, 0.0975, 0.25], ["Te", "8f", 0.0332, 0.2447, 0.4838], ["Te", "8f", 0.1001, 0.4187, 0.6286], ["Te", "8f", 0.1132, 0.0682, 0.895], ["Te", "8f", 0.1603, 0.4288, 0.3522], ["Te", "8f", 0.2326, 0.2538, 0.7741]], "relaxed_in": "r²SCAN+rVV10", "before_relaxation": {"source": "a measured one from the Crystallography Open Database", "space_group": "C2/c", "cell": {"a": 15.662, "b": 8.987, "c": 31.196, "beta": 100.76}, "sites": [["Tl", "8f", 0.0086, 0.2388, 0.1425], ["Tl", "8f", 0.0395, 0.2594, 0.8078], ["Tl", "8f", 0.083, 0.0902, 0.5849], ["Tl", "8f", 0.083, 0.4103, 0.9298], ["Tl", "8f", 0.1055, 0.4425, 0.2383], ["Tl", "8f", 0.1348, 0.4749, 0.036], ["Tl", "8f", 0.1456, 0.0757, 0.0003], ["Tl", "8f", 0.1486, 0.0452, 0.695], ["Tl", "8f", 0.195, 0.0964, 0.3124], ["Tl", "8f", 0.2144, 0.2439, 0.4379], ["Tl", "8f", 0.2205, 0.2372, 0.1204], ["Te", "4e", 0, 0.0988, 0.25], ["Te", "8f", 0.0317, 0.2437, 0.4825], ["Te", "8f", 0.1048, 0.41, 0.6284], ["Te", "8f", 0.1131, 0.0634, 0.895], ["Te", "8f", 0.1584, 0.434, 0.3511], ["Te", "8f", 0.2307, 0.2498, 0.774]]}}, "notes_on_the_results": {"notes": ["DFT reaches this structure both by itself and after a learned potential has taken the relaxation's first steps. No distortion of lower symmetry was looked for, except any that an order of spins or orbitals brings, so the crystal may be unstable against one.", "With a gap as narrow as this crystal's, r²SCAN+rVV10 can put the wrong valley lowest, as it does in Ge.", "Through its 3 to 6 Te, each Tl shares faces with 0 to 6 Tl, edges with 2 to 6 Tl, and corners with 12 to 22 Tl (Tl–Te–Tl 58 to 179°).", "Another structure of this formula, one built by analogy with a form of Tl₂S, in space group P3, lies 21 meV per atom above the crystal.", "The relaxed crystal is itself among the listed phases, one from the Materials Project, and the Materials Project or the COD lists a sample in its space group.", "No moments survive from a start with parallel spins.", "The band gap is indirect, from Γ to a point near k = (1, 0.07, 0). The least direct gap lies at a point near k = (0, 0.04, 0). Here k is in the reciprocal axes of the conventional cell.", "Spin–orbit coupling changes the gap by at most a third, and on average narrows the direct gaps by under a third of the least one, so the bands are taken not to be inverted by it. Its band edges weren't searched for again with spin–orbit coupling, so its gap with that may be too wide."]}, "run_times": {"relaxation_and_ground_state": ["The learned potential PET-MAD, first guess at the structure, which DFT may not use (66 atoms): 12 s on 4 vCPUs (Intel Xeon).", "Our DFT code, r²SCAN+rVV10 single point, 3 runs (66 atoms, 9 k-points): from 43 s to 2.7 min (both of those: spin-polarised) on 16 vCPUs, summing to 4.6 min.", "Our DFT code, r²SCAN+rVV10 relaxation, 4 runs (66 atoms): from 32 s (16 k-points, 2 steps) to 2.2 min (9 k-points, 4 steps) on 16 vCPUs, summing to 6.3 min.", "Our DFT code, r²SCAN+rVV10 single point with band energies, 5 runs (66 atoms, 12 k-points): from 52 s (bands at 12 k-points) to 3.6 min (bands at 30 k-points) on 16 vCPUs, summing to 9.8 min.", "Our DFT code, r²SCAN+rVV10+SOC single point with band energies (66 atoms, 9 k-points, bands at 13 k-points): 3.0 min on 16 vCPUs (AMD EPYC).", "Together these used 6.3 vCPU-hours."]}}